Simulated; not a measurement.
{"formula": "Ba2RhPdGe", "space_group": "P4/nmm", "property": "electric field gradients and quadrupole couplings", "method": {"name": "r²SCAN", "program": "our DFT code", "known_error": "In our tests on 74 crystals, 83 quadrupole couplings of various elements lay typically 10% from the measured ones, and within 25% four times in five, though small ones can be far off."}, "notes": ["The gradients are for atoms at rest. Vzz is the tensor's principal value of largest size. A coupling is the size of eQVzz/h, for the isotope's tabulated quadrupole moment Q (Stone, IAEA, INDC(NDS)-0833, 2021). A site's number counts its element's sites in the structure's order.", "The gradient at Pd is what is left of large parts that cancel. In our repeats of gradients over 0.3 × 10²¹ V/m² that passed our other checks, our DFT code's and VASP's sizes differed by over a quarter at 3 of 36 sites of Pd and 12 of 55 of Pt."], "caution": "Some of these results are doubtful; see the notes after them.", "values": {"sites": {"Ba1": {"Vzz_1e21_V_per_m2": -9.57, "asymmetry": 0.0, "Vzz_axis": "along c (towards a neighbouring Pd)", "isotope": "137Ba", "quadrupole_coupling_size_MHz": 54.6, "highest_NQR_line_MHz": 27.3}, "Ba2": {"Vzz_1e21_V_per_m2": 7.23, "asymmetry": 0.0, "Vzz_axis": "along c (towards a neighbouring Pd)", "isotope": "137Ba", "quadrupole_coupling_size_MHz": 41.3, "highest_NQR_line_MHz": 20.6}, "Rh": {"Vzz_1e21_V_per_m2": -2.08, "asymmetry": 0.0}, "Pd": {"Vzz_1e21_V_per_m2": 1.76, "asymmetry": 0.0, "isotope": "105Pd", "quadrupole_coupling_size_MHz": 28.1, "highest_NQR_line_MHz": 8.44}, "Ge": {"Vzz_1e21_V_per_m2": -1.1, "asymmetry": 0.0, "isotope": "73Ge", "quadrupole_coupling_size_MHz": 5.19, "highest_NQR_line_MHz": 0.866}}}, "structure": {"origin_choice": 2, "cell": {"a": 4.356, "c": 15.471}, "sites": [["Ba", "2c", 0.25, 0.25, 0.1757], ["Ba", "2c", 0.25, 0.25, 0.5972], ["Rh", "2a", 0.75, 0.25, 0], ["Pd", "2c", 0.25, 0.25, 0.3829], ["Ge", "2c", 0.25, 0.25, 0.9215]], "relaxed_in": "r²SCAN", "starting_structure": "a calculated one from the Alexandria database"}, "ground_state": {"method": "r²SCAN", "program": "our DFT code", "energy_above_hull_meV_per_atom": 52, "magnetic_order": "none"}, "notes_on_the_results": {"notes": ["At Rh, Pd and Ge, a coarser mesh of k-points may change the gradient by up to a quarter, or by 0.04 × 10²¹ V/m² where it is small."]}, "run_times": {"this_property": ["Our DFT code, r²SCAN single point with electric field gradients, 2 runs (10 atoms): 15 s (726 k-points) and 17 s (1,352 k-points) on 16 vCPUs (AMD EPYC)."]}}